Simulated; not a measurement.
{"formula": "Ca5Mg4Rh4", "space_group": "I4/m", "property": "surface energy and work function", "of": {"face": "(1 1 0)", "termination": "half a plane of Ca, with Ca at 0.61 Å and Rh at 1.65 Å beneath it as cut"}, "method": {"name": "r²SCAN on a slab", "program": "dft", "known_error": "In our r²SCAN tests, work functions were 0.2 eV too low on average and up to 0.7 (37 faces of 16 crystals), and five elements' mean surface energies within 21% of measurement; compounds' are untested."}, "notes": ["The surface stress is rough: in our test on one face of a metal, it went from 0.8 to 1.9 N/m with the mesh and the thickness.", "The cut leaves half of one plane on each side, and a face that ends in a whole plane can have very different values.", "The cut breaks 17.2 Ca–Ca (3.56 to 3.61 Å), 17.2 Ca–Rh (3.02 to 3.11 Å) and 5.7 Ca–Mg (3.34 Å) bonds per nm², for the two new faces together.", "The slab is bare and stoichiometric. A learned potential (PET-OMat) chose its cut and starting positions, from which r²SCAN relaxed it. A reconstruction may have been missed, and no other thickness was tried."], "structure": {"cell": {"a": 11.67, "c": 4.235}, "sites": [["Ca", "2a", 0, 0, 0], ["Ca", "8h", 0.2931, 0.3676, 0], ["Mg", "8h", 0.1109, 0.5806, 0], ["Rh", "8h", 0.0533, 0.2533, 0]], "relaxed_in": "r²SCAN", "starting_structure": "a calculated one from the Alexandria database", "slab": {"atoms": 52, "thickness_A": 16.5, "surface_cell": {"a": 4.24, "b": 16.5, "gamma": 90.0}}}, "values": {"surface_energy_J_per_m2": 0.85, "work_function_eV": 2.61, "tensile_surface_stress_averaged_over_directions_N_per_m": 0.9, "outer_atoms_move_out_from_slab_middle_A": {"Ca": -0.07}}, "ground_state": {"method": "r²SCAN", "program": "dft", "energy_above_hull_meV_per_atom": 39, "magnetic_order": "none"}, "notes_on_the_results": {"notes": ["Another cut of this face gives 0.86 J/m², as the mean of its two sides."]}, "run_times": {"this_property": ["The learned potential PET-OMat, first guess at the structure, which DFT may not use (13 atoms): 10 s on 4 vCPUs (Intel Xeon).", "The learned potential PET-OMat, screening and relaxations of candidate slabs, 3 runs (at most 112 atoms): from 34 s (1 face) to 4.7 min (14 faces) on 16 vCPUs, summing to 6.2 min.", "r²SCAN relaxation in a fixed cell, 5 runs (cell with vacuum): from 79 s (26 atoms, 36 k-points, 4 steps) to 2.5 min (52 atoms, 18 k-points, 5 steps) on 16 vCPUs (Intel Xeon), summing to 8.8 min.", "r²SCAN single point, 10 runs: from 65 s (13 atoms, 728 k-points) to 3.3 min (26 atoms, 416 k-points) on 16 vCPUs (Intel Xeon), summing to 18 min.", "Together these used 8.8 vCPU-hours.", "These runs were for 5 cuts of its faces together."]}}